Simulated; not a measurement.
{"formula": "ScMg2In", "space_group": "Cmcm", "property": "orbital make-up of the electronic states", "method": {"name": "r²SCAN, with Löwdin's projections of the states", "program": "our DFT code", "known_error": "In our tests on 61 crystals, our DFT code and VASP agreed within 0.05 eV on a centre and 1 point on a share nine times in ten, but another choice of orbitals often changes a share by 10 to 60% of itself, and typically moves a centre by 0.1 eV, or by 0.3 for an early metal's d and 0.7 for a metal's p."}, "notes": ["Our DFT code projects the states on free atoms' orbitals, made orthogonal by Löwdin's method, and our own script averages over energy, so counts and shares are approximate.", "A shell's centre is the mean energy of the middle 80% of its filled states, over all its element's atoms, and its marks are the means around their 10% and 90% points. Its count includes its share of the bonds, so a formally empty shell has one too.", "Energies are from the Fermi level, and states are counted down to −17 eV. A shell may have gaps between its marks, so its centre is a mean and needn't be a level. Weight in a distant band can pull a mark far out, and the centre too.", "Densities of states are of both spins, and are converged to about 5%, except beside narrow peaks and in dips. Those at the Fermi level are averaged over about 0.1 eV, so beside a steep edge they take in its tail.", "The rest of the states lies in shells that aren't named, such as most elements' outer s, or in no orbital, as between the atoms. Most metals' empty p shells aren't projected on, so their neighbours' counts and shares take in part of that weight.", "The d shell of Sc is wide enough to take in part of the neighbours' states, so its weight in the filled states and at the Fermi level can be too high.", "These states are calculated without spin–orbit coupling, which would split In 5p."], "structure": {"cell": {"a": 6.203, "b": 11.31, "c": 4.985}, "sites": [["Sc", "4c", 0, 0.1765, 0.25], ["Mg", "8g", 0.2464, 0.9239, 0.25], ["In", "4c", 0, 0.6689, 0.25]], "relaxed_in": "r²SCAN", "starting_structure": "a calculated one from the Open Quantum Materials Database"}, "values": {"filled_shells": {"Sc 3d": {"electrons_per_atom": 2.1, "centre_eV": -1.3, "lower_mark_eV": -3.8, "upper_mark_eV": -0.2}, "In 5s": {"electrons_per_atom": 1.5, "centre_eV": -5.86, "lower_mark_eV": -7.5, "upper_mark_eV": -2.9}, "In 5p": {"electrons_per_atom": 3.4, "centre_eV": -2.27, "lower_mark_eV": -4.7, "upper_mark_eV": -0.7}}, "states_at_the_fermi_level_per_eV_per_atom": 0.44, "mean_states_per_eV_per_atom_in_ranges_from_the_fermi_level": {"−1.5 to 0 eV": 0.54, "−0.3 to 0 eV": 0.51, "0 to 0.3 eV": 0.41, "0 to 1.5 eV": 0.65}, "shares_at_the_fermi_level_percent": {"Sc 3d": 57, "In 5p": 16, "In 5s": 1, "the rest": 25}, "states_at_the_fermi_level_per_eV_per_atom_of_its_element": {"Sc 3d": 1.01, "In 5s": 0.014, "In 5p": 0.29}}, "ground_state": {"method": "r²SCAN", "program": "our DFT code", "energy_above_hull_meV_per_atom": 8, "magnetic_order": "none"}, "notes_on_the_results": {"notes": ["Within 1.5 eV of the Fermi level the density of states, per eV and atom and averaged over about 0.1 eV, is highest (1.04) at +1.25 eV. Within 1.5 eV of the Fermi level it is lowest (0.39) at −0.40 eV.", "The remaining notes are on the crystal's structure and ground state.", "The crystal lies 8 meV per atom above another structure of this formula, one from Alexandria in space group P4/mmm."]}, "run_times": {"this_property": ["Our DFT code, r²SCAN single point with density of states (8 atoms, 7×7×7 k-mesh, 1,872-point k-mesh for the density of states): 15 s on 16 vCPUs (AMD EPYC)."]}}